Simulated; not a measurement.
{"formula": "RuPdGaAl", "space_group": "Pmmm", "property": "plasma frequency and Fermi velocity", "method": {"name": "r²SCAN", "program": "The DFT code and BoltzTraP2 26.3.1", "known_error": "In our tests on 28 metals, its plasma frequencies missed the measured ones by 13% in the median and were mostly too high, most of all in the magnets Fe and FeSn, at 1.7 and 2.6 times the measured."}, "notes": ["BoltzTraP2 interpolated the bands from 576 irreducible k-points. The sums over the Fermi surface are at 300 K, without spin–orbit coupling. The plasma frequency is Drude's, unscreened. All electrons are taken to have one mean free path λ, which isn't calculated. Correlations that make electrons heavier are left out."], "structure": {"cell": {"a": 3.08, "b": 4.203, "c": 4.226}, "sites": [["Ru", "1a", 0, 0, 0], ["Pd", "1g", 0, 0.5, 0.5], ["Ga", "1f", 0.5, 0.5, 0], ["Al", "1d", 0.5, 0, 0.5]], "relaxed_in": "r²SCAN", "starting_structure": "a calculated one from the Alexandria database"}, "values": {"plasma_frequency_eV": 5.05, "rms_fermi_velocity_1e5_m_per_s": 6.91, "resistivity_times_mean_free_path_1e-16_ohm_m2": 16.4, "lowest_plasma_frequency_eV": 4.89, "highest_plasma_frequency_eV": 5.23, "resistivity_times_mean_free_path_along_best_axis_1e-16_ohm_m2": 15.5, "resistivity_times_mean_free_path_along_worst_axis_1e-16_ohm_m2": 17.3}, "ground_state": {"method": "r²SCAN", "program": "dft", "energy_above_hull_meV_per_atom": 26, "magnetic_order": "none"}, "notes_on_the_results": {"notes": ["The plasma frequency is 5.23 eV along c, 5.02 along a and 4.89 along b, with a root mean square of 5.05. On their own k-mesh, these sums have 0.28 states per eV and atom at the Fermi level.", "The resistivity times λ is 15.5 × 10⁻¹⁶ Ω m² along c, 16.4 along a and 17.3 along b, with a harmonic mean of 16.4."]}, "run_times": {"this_property": ["r²SCAN single point with band energies, 3 runs (4 atoms, 784 k-points): from 12 s (bands at 225 k-points) to 13 s (bands at 320 k-points) on 4 vCPUs (AMD EPYC), summing to 37 s.", "BoltzTraP2, band interpolation and Boltzmann transport, 2 runs (4 atoms, 4 bands): 9 s (225 irreducible k-points) and 9 s (576 irreducible k-points) on 4 vCPUs (AMD EPYC).", "Together these used 3.7 vCPU-minutes."]}}